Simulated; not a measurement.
{"formula": "NaAgS2O3·H2O", "space_group": "Pc", "property": "refractive index and optical absorption", "method": {"name": "r²SCAN by independent particles, moved to HSE06's gap, without excitons, local fields, phonons or spin–orbit coupling", "program": "dft", "known_error": "In our tests on 54 crystals with direct gaps over 1.2 eV, it missed the refractive index measured below the gap by 3% on average, while Abbe numbers were about a quarter too high, and absorption near the edge was often only half the measured."}, "notes": ["The onsets share the error of HSE06's gap. In our tests on 80 compounds of Cu or Ag, HSE06 missed the measured gap by 0.35 eV on average, and was usually too narrow.", "The remaining notes are on the crystal's structure and ground state.", "r²SCAN puts Cu's and Ag's filled d levels too high, so such a compound's gap is typically 0.8 to 1.5 eV too narrow, and can close."], "structure": {"cell": {"a": 7.712, "b": 9.174, "c": 7.729, "beta": 96.8}, "sites": [["Na", "2a", 0, 0.0117, 0], ["Na", "2a", 0.4916, 0.0572, 0.5101], ["Ag", "2a", 0.0295, 0.4344, 0.0439], ["Ag", "2a", 0.5363, 0.4487, 0.8248], ["H", "2a", 0.1489, 0.2062, 0.2972], ["H", "2a", 0.2853, 0.1993, 0.1678], ["H", "2a", 0.6766, 0.176, 0.821], ["H", "2a", 0.7792, 0.2215, 0.6736], ["S", "2a", 0.2005, 0.2, 0.7333], ["S", "2a", 0.2117, 0.4203, 0.7925], ["S", "2a", 0.7052, 0.2003, 0.1974], ["S", "2a", 0.7211, 0.4164, 0.1219], ["O", "2a", 0.0217, 0.1506, 0.7517], ["O", "2a", 0.1605, 0.1929, 0.1747], ["O", "2a", 0.236, 0.1812, 0.5515], ["O", "2a", 0.3302, 0.1265, 0.8559], ["O", "2a", 0.5286, 0.1737, 0.2442], ["O", "2a", 0.6605, 0.2109, 0.7011], ["O", "2a", 0.7344, 0.1113, 0.0438], ["O", "2a", 0.8394, 0.1762, 0.3438]], "relaxed_in": "r²SCAN", "starting_structure": "a calculated one from the Materials Project"}, "values": {"refractive_index_at_long_wavelengths": 1.8, "electronic_permittivity": 3.22, "refractive_index_at_589_nm": 1.84, "refractive_index_at_589_nm_by_polarisation": {"at 26° from c": 1.81, "along b": 1.84, "at 19° from a": 1.86}, "birefringence_at_long_wavelengths": 0.04, "birefringence_at_589_nm": 0.045, "abbe_number": 26, "onset_of_direct_absorption_at_1_per_μm_eV": 3.41, "onset_above_band_gap_eV": 0.12, "onset_of_direct_absorption_at_10_per_μm_eV": 5.11, "direct_absorption_at_589_nm_per_μm": 0, "efficiency_of_an_ideal_solar_cell_0.5_μm_thick_by_direct_absorption_percent": 1.7}, "measured": ["Measured on NaAgS2O3(H2O) (phase not stated): refractive index 1.69 (at 589 nm, least principal value).", "Measured on NaAgS2O3(H2O) (phase not stated): refractive index 1.74 (at 589 nm, greatest principal value).", "Measured on NaAgS2O3(H2O) (phase not stated): refractive index 1.715 (at 589 nm, middle principal value)."], "ground_state": {"method": "r²SCAN", "program": "dft", "energy_above_hull_meV_per_atom": 47, "magnetic_order": "none"}, "notes_on_the_results": {"notes": ["Every transition is moved up by 0.91 eV, which makes the least direct gap 3.29 eV, as in HSE06. That is also its band gap.", "The transition across r²SCAN's least direct gap, at Γ, is weak: its Kane energy 2|p|²/m is 0.57 eV, as a mean over polarisations. The first transition at that point whose mean Kane energy is 1 eV or more lies 0.50 eV higher.", "Some polarisation reaches 1 per μm at 3.31 eV, and at 4.31 eV all of them do, a spread of 1.00 eV. The first polarisation lies at 35° from c and the last along b, 90° apart.", "Up to 10 eV, the mean ε₂, smoothed by 0.1 eV, has peaks of 4.3 at 8.0 eV and 3.1 at 9.3 eV."]}, "run_times": {"this_property": ["HSE06 single point with band energies (40 atoms, 3×3×3 k-mesh, bands at 5 k-points): 51 s on 32 vCPUs (AMD EPYC).", "r²SCAN single point with independent-particle optics (40 atoms, 36 k-points, 18-point k-mesh for the optics, 249 bands, k·p interpolation between the k-points): 65 s on 16 vCPUs (AMD EPYC).", "r²SCAN single point with independent-particle optics (40 atoms, 36 k-points, 1 k-point for the optics, 56 empty bands): 34 s on 16 vCPUs (AMD EPYC).", "Together these used 54 vCPU-minutes."]}}